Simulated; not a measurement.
{"case": "Al in place of Si at the interface of Ti₅Si₃(10-11) on Si(001)", "method": "The results below are calculated by density functional theory, and not measured. Each follows the name of its functional. The learned potential PET-MAD relaxed 276 starting structures. From its lowest and displacements of the best, r²SCAN in our DFT code (PAW, 500 eV, Gaussian smearing of 0.1 eV) relaxed 33 to 0.02 eV/Å on a shifted 3×3 k-mesh, and gave the listed sites' values on 6×6. The slab has a dipole correction. Its two ends are held, at the distance that PET-MAD's relaxation or else the clean cell gave, unless r²SCAN's stress across it was over 0.3 GPa and so reset that. HSE06, also in our DFT code, ran on the whole cell at r²SCAN's structures. Its value is its difference from r²SCAN on 4×4, added to r²SCAN's. Taking that on 3×3 instead moves the energies and shifts that are given by up to 0.01 eV. For 4 of HSE06's sites our DFT code warned that a state with a gap or unpaired electrons might lie lower, which wasn't pursued. Band edges are the bulk crystal's in the same functional, placed in the cell by the potential at its atoms. For the lower density, only each region's lowest site, and any undistorted rival of a distorted one, were relaxed again by r²SCAN in a wider cell, with spin where they had it and values on 3×3. The meshes leave a change of under about 0.03 eV between the densities unresolved. A site has spin only where a moment is given. Nothing has spin–orbit coupling.", "check_against_measurements": "This method failed its check against measurements: r²SCAN missed 14 segregation and partition energies at silicides and germanides by 0.46 eV (root mean square), against 0.28 eV for guessing zero, though nearly all of those rest on one study each and about half weren't at equilibrium. Its shifts at the lowest site missed 22 measured changes in the effective barrier, mostly at unknown densities of dopant, by 0.26 eV, against 0.29 eV for guessing no change, and had the right sign for only 11 of the 15 that were 0.1 eV or more. No measurement tested the segregation energy from the semiconductor's interior, which site is lowest, the barriers themselves, or any value in HSE06 or at the lower density.", "numerical_checks": "In 24 cases at contacts, r²SCAN single points in VASP came within 0.08 eV of our DFT code's for one segregation energy each and any shift, and a finer k-mesh moved those by up to 0.04 eV. A longer search found no lower site for that energy but for a form of Se in Si that only a dense sheet can take. A slab thinner by a fifth moved four dopants' energies at one contact by up to 0.07 eV from the semiconductor's interior and 0.13 eV from the metal's.", "limits": "This is one ordered interface at 0 K, with one dopant atom in each cell. It has no steps, dislocations, vacancies, clusters or second phases, which can dominate a real sample, and nothing tests whether so much of the dopant would dissolve.", "interface": "Calculated figures here are r²SCAN's, unless another method is named. Ti₅Si₃ (Mn₅Si₃ type, space group P6_3/mcm, with a = 7.45 and c = 5.11 Å before straining) is laid with its (10-11) face on Si(001), and its [1 0 −1 −2] direction along the semiconductor's [1 1 0]. The semiconductor has r²SCAN's own lattice, and the contact is strained to fit it, by −6.4% along that direction and +3.4% across it. That leaves it under a mean compression of 4.1 GPa, which a relaxed film lacks. That stress raises a dopant's energy inside the contact by about 0.13 eV for each 5 Å³ that it adds, and does the opposite for one that shrinks the crystal. This orientation was picked because it fits a small cell, and needn't be the one in which a real film grows. The Si ends in a plane of 4 Si. The next plane has 2 Si and 2 Ti, and the one over it 1 Si. At the interface, 3 Si and 1 Ti lie off the contact's own sites, and are counted with it. The bonds from the semiconductor to the contact, up to 1.2 times the sum of the covalent radii, are 17 Si–Ti of 2.58 to 3.21 Å and 6 Si–Si of 2.39 to 2.49 Å. The slab has 29 Å of the semiconductor under 17 Å of the contact. The contact's far face is held on the strained crystal's sites, and is bare. The clean slab is calculated without spin, though r²SCAN would give the contact moments of up to 0.5 μB an atom. Hydrogen closes every bond of the semiconductor's far face. The learned potential PET-MAD searched over where each crystal ends and how the two lie, with single atoms of Ti and Si added or removed, and r²SCAN relaxed 10 of its lowest structures. The lowest of those was taken. Short anneals with that potential then found no lower arrangement of the same atoms. The search may have missed a lower structure, and kept only abrupt ones, so any mixing or further reaction of the two crystals is left out. The structure wasn't compared with a measured one.", "definitions": "The segregation energy is that of the cell with Al on the lowest site found at the interface, less that with it on the lowest found in one side's interior, both in place of Si. It is negative where the dopant prefers the interface, which reaches from about 3.8 Å under the boundary to 3.6 Å over it. The boundary is the height at which Si, below, meets Ti₅Si₃. The energies in sites count from that lowest site at the interface. Every cell is neutral and has one dopant, so in an interior too the dopants form a sheet. Its carriers can pass to the other side, 1 to 2 nm away, so that reference isn't a bulk crystal's at a set Fermi level. The shift is the doped cell's barrier for electrons less the clean cell's, from the electrostatic potential at the deep atoms of each side, so that it includes any band bending in the first 1 to 2 nm. The barrier for holes changes by as much the other way. A barrier lies between the Fermi level and a band edge of bulk Si, and is negative where the Fermi level is in that band. Al was also tried in place of Ti or as an interstitial, with DFT only where the potential put that near the lowest. Sites that replace different atoms are compared at the chemical potentials that the crystals Si and Ti₅Si₃ set.", "warnings": ["Some of these results are doubtful; see the notes after them."], "dopant_density_in_1e14_per_cm2": 1.69, "segregation_energy_eV": {"from the interior of Si": {"r2SCAN": -1.3, "HSE06": -1.49}, "from the interior of Ti₅Si₃": {"r2SCAN": -1.72, "HSE06": -1.87}}, "electron_barrier_shift_eV": {"r2SCAN": 0.39, "HSE06": 0.47}, "lowest_site_at_the_interface": {"relaxed_in": "r2SCAN", "place": "the third atomic layer of Si", "sort": "in place of Si", "height_over_the_boundary_A": -3.0, "neighbours": "4 Si at 2.44 to 2.53 Å and 1 Ti at 3.10 Å", "replaces_atom": 79}, "partition_energy_eV": {"inside Ti₅Si₃ less inside Si": {"r2SCAN": 0.42, "HSE06": 0.38}}, "barriers_eV": {"r2SCAN": {"clean": {"for electrons": 0.11, "for holes": 0.67}, "doped": {"for electrons": 0.5, "for holes": 0.28}}, "HSE06": {"clean": {"for electrons": 0.19, "for holes": 0.96}, "doped": {"for electrons": 0.66, "for holes": 0.49}}}, "at_a_lower_density_in_r2SCAN": {"dopant_density_in_1e14_per_cm2": 0.56, "segregation_energy_eV": {"from the interior of Si": -1.17, "from the interior of Ti₅Si₃": -1.77}, "electron_barrier_shift_eV": 0.12, "neighbours_at_the_interface": "4 Si at 2.44 to 2.52 Å and 1 Ti at 3.09 Å"}, "over_all_sorts_of_site_in_r2SCAN": {"lowest_sort": {"at the interface": "in place of Si", "inside Si": "in place of Si", "inside Ti₅Si₃": "in place of Ti"}, "segregation_energy_eV": {"from the interior of Si": -1.3, "from the interior of Ti₅Si₃": -0.1}, "electron_barrier_shift_eV": 0.39}, "sites": [{"relaxed_in": "r2SCAN", "place": "the interior of Si", "sort": "in place of Si", "height_over_the_boundary_A": -15.4, "neighbours": "4 Si at 2.42 Å", "replaces_atom": 43, "counts_as_the_interface": false, "energy_eV": {"r2SCAN": 1.3, "HSE06": 1.49}, "raises_the_upper_ends_levels_against_the_lowers_by_eV": {"r2SCAN": -0.7}}, {"relaxed_in": "r2SCAN", "place": "the seventh atomic layer of Si", "sort": "in place of Si", "height_over_the_boundary_A": -8.6, "neighbours": "4 Si at 2.42 to 2.43 Å", "replaces_atom": 48, "counts_as_the_interface": false, "energy_eV": {"r2SCAN": 1.11}, "raises_the_upper_ends_levels_against_the_lowers_by_eV": {"r2SCAN": -0.69}}, {"relaxed_in": "r2SCAN", "place": "the third atomic layer of Si", "sort": "in place of Si", "height_over_the_boundary_A": -3.0, "neighbours": "4 Si at 2.44 to 2.53 Å and 1 Ti at 3.10 Å", "replaces_atom": 79, "counts_as_the_interface": true, "energy_eV": {"r2SCAN": 0.0, "HSE06": 0.0}, "electron_barrier_shift_eV": {"r2SCAN": 0.39, "HSE06": 0.47}}, {"relaxed_in": "r2SCAN", "place": "the second atomic layer of Si", "sort": "in place of Si", "height_over_the_boundary_A": -1.8, "neighbours": "4 Si at 2.39 to 2.57 Å and 2 Ti at 2.78 to 2.88 Å", "replaces_atom": 96, "counts_as_the_interface": true, "energy_eV": {"r2SCAN": 0.09, "HSE06": 0.09}, "electron_barrier_shift_eV": {"r2SCAN": 0.18, "HSE06": 0.24}}, {"relaxed_in": "r2SCAN", "place": "the first atomic layer of Si", "sort": "in place of Si", "height_over_the_boundary_A": -0.5, "neighbours": "5 Si at 2.40 to 3.08 Å and 3 Ti at 2.76 to 3.31 Å", "replaces_atom": 97, "counts_as_the_interface": true, "energy_eV": {"r2SCAN": 0.25}, "electron_barrier_shift_eV": {"r2SCAN": 0.08}}, {"relaxed_in": "r2SCAN", "place": "the first atomic layer of Si", "sort": "in place of Si", "height_over_the_boundary_A": -0.4, "neighbours": "4 Si at 2.42 to 2.54 Å and 2 Ti at 2.77 to 2.94 Å", "replaces_atom": 122, "counts_as_the_interface": true, "energy_eV": {"r2SCAN": 0.21}, "electron_barrier_shift_eV": {"r2SCAN": 0.07}}, {"relaxed_in": "r2SCAN", "place": "the interior of Ti₅Si₃", "sort": "in place of Ti", "height_over_the_boundary_A": 7.3, "neighbours": "6 Si at 2.53 to 2.72 Å and 7 Ti at 2.54 to 3.17 Å", "replaces_atom": 123, "counts_as_the_interface": false, "energy_eV": {"r2SCAN": 0.1}}, {"relaxed_in": "r2SCAN", "place": "the interior of Ti₅Si₃", "sort": "in place of Si", "height_over_the_boundary_A": 7.3, "neighbours": "9 Ti at 2.56 to 2.87 Å", "replaces_atom": 134, "counts_as_the_interface": false, "energy_eV": {"r2SCAN": 1.75}}, {"relaxed_in": "r2SCAN", "place": "the interior of Ti₅Si₃", "sort": "in place of Si", "height_over_the_boundary_A": 9.3, "neighbours": "9 Ti at 2.57 to 2.89 Å and 1 Si at 2.79 Å", "replaces_atom": 130, "counts_as_the_interface": false, "energy_eV": {"r2SCAN": 1.72, "HSE06": 1.87}}, {"relaxed_in": "r2SCAN", "place": "the interior of Ti₅Si₃", "sort": "in place of Ti", "height_over_the_boundary_A": 9.3, "neighbours": "6 Ti at 2.53 to 3.13 Å and 6 Si at 2.54 to 2.69 Å", "replaces_atom": 125, "counts_as_the_interface": false, "energy_eV": {"r2SCAN": 0.18}}], "change_in_an_electrons_potential_energy": {"about": "In r²SCAN, with the dopant on that lowest site: the median over the other atoms in slices of 4 Å, against the deep atoms of Si.", "height_over_the_boundary_A": [-29, -26, -22, -18, -14, -10, -6, -2, 2, 6, 10, 14, 17], "eV": [0.0, 0.0, 0.0, 0.0, 0.0, 0.0, 0.0, -0.24, -0.39, -0.39, -0.39, -0.39, -0.39]}, "structures": {"about": "Cartesian positions in Å, both relaxed in r²SCAN. The doped one has the lowest site at the interface, and began from PET-MAD's relaxed structure. Atoms count from 1.", "cell": [[-7.6993, 0.0, 0.0], [-3.8496, -7.6993, 0.0], [0.0, 0.0, 60.6858]], "boundary_z": 36.78, "held_atoms": [1, 2, 9, 10, 17, 18, 25, 26, 33, 34, 35, 36, 37, 38, 39, 40, 152, 154, 155, 156, 158, 159, 161, 163, 165, 166], "clean": ["Si -7.370 -7.690 7.873", "Si -7.718 -5.765 9.159", "Si -1.939 -1.915 10.518", "Si -5.753 -7.689 11.878", "Si -7.678 -3.839 13.238", "Si -7.681 -1.914 14.599", "Si -5.756 -5.763 15.960", "Si -5.756 -3.838 17.322", "Si -11.220 -7.690 7.873", "Si -3.869 -5.765 9.159", "Si -5.789 -1.915 10.518", "Si -9.603 -7.689 11.878", "Si -3.828 -3.839 13.238", "Si -3.831 -1.914 14.599", "Si -9.606 -5.763 15.961", "Si -9.606 -3.838 17.322", "Si -3.521 -3.840 7.874", "Si -3.868 -1.915 9.159", "Si -9.639 -5.764 10.518", "Si -9.603 -3.839 11.878", "Si -7.678 -7.688 13.239", "Si -7.681 -5.763 14.599", "Si -1.906 -1.913 15.960", "Si -5.756 -7.688 17.321", "Si -7.371 -3.841 7.873", "Si -7.718 -1.916 9.159", "Si -5.789 -5.764 10.518", "Si -5.753 -3.839 11.878", "Si -11.527 -7.688 13.239", "Si -3.831 -5.763 14.599", "Si -5.756 -1.914 15.960", "Si -9.606 -7.688 17.321", "H -5.897 -7.689 7.670", "H -7.937 -7.690 6.500", "H -9.746 -7.690 7.671", "H -4.087 -7.690 6.500", "H -4.086 -3.840 6.500", "H -2.047 -3.840 7.672", "H -7.940 -3.840 6.501", "H -5.898 -3.841 7.667", "Si -11.531 -7.687 18.682", "Si -3.832 -5.763 20.044", "Si -5.756 -1.911 21.406", "Si -9.607 -7.686 22.770", "Si -3.833 -3.837 24.127", "Si -3.832 -1.915 25.490", "Si -9.604 -5.758 26.847", "Si -9.605 -3.844 28.222", "Si -3.832 0.004 29.569", "Si -7.681 -7.687 18.682", "Si -7.682 -5.763 20.044", "Si -1.907 -1.912 21.405", "Si -5.757 -7.686 22.766", "Si -7.681 -3.836 24.124", "Si -7.684 -1.913 25.487", "Si -5.759 -5.756 26.855", "Si -5.761 -3.826 28.216", "Si -11.532 -7.679 29.554", "Si -7.681 -3.837 18.683", "Si -7.681 -1.912 20.044", "Si -5.757 -5.762 21.404", "Si -5.757 -3.837 22.764", "Si -11.534 -7.685 24.130", "Si -3.834 -5.759 25.492", "Si -5.760 -1.909 26.847", "Si -9.603 -7.681 28.204", "Si -3.837 -3.831 29.579", "Si -3.831 -3.837 18.683", "Si -3.832 -1.912 20.044", "Si -9.606 -5.763 21.406", "Si -9.607 -3.837 22.765", "Si -7.680 -7.686 24.131", "Si -7.680 -5.757 25.487", "Si -1.907 -1.920 26.852", "Si -5.761 -7.692 28.203", "Si -7.680 -3.838 29.588", "Si -7.665 -5.782 30.936", "Si -1.887 -1.881 32.311", "Si -5.769 -7.688 33.749", "Si -7.726 -3.942 35.062", "Si -5.734 -5.123 37.230", "Si -3.861 -5.765 30.925", "Si -5.767 -1.954 32.287", "Si -9.619 -7.684 33.563", "Si -3.773 -3.798 34.903", "Si -3.862 -1.908 36.315", "Si -3.823 -1.909 30.950", "Si -9.620 -5.745 32.238", "Si -9.561 -3.831 33.591", "Si -7.807 -7.612 35.041", "Si -7.991 -5.769 36.622", "Si -1.600 -2.732 38.166", "Si -7.683 -1.887 30.923", "Si -5.757 -5.772 32.342", "Si -5.783 -3.856 33.695", "Si -11.439 -7.677 35.043", "Si -3.586 -5.655 36.329", "Si -5.710 -2.749 37.580", "Ti -5.923 -0.002 37.319", "Ti -9.838 -5.204 38.620", "Si -4.280 -6.632 38.507", "Ti -6.950 -1.699 39.650", "Ti -6.977 -6.441 39.065", "Ti -3.228 -0.216 41.401", "Ti -7.066 -3.207 42.007", "Ti -2.264 -3.077 40.800", "Ti -5.111 -4.234 39.651", "Ti -6.117 -0.516 42.637", "Ti -3.976 -6.638 40.978", "Ti -8.840 -5.607 41.675", "Ti -3.879 -1.599 38.871", "Si -0.881 -1.214 42.049", "Si -7.761 -4.123 39.729", "Si -4.737 -2.297 41.264", "Si -1.609 -0.748 39.568", "Si -6.208 -5.552 41.608", "Si -9.262 -7.418 39.976", "Ti -3.197 -1.780 43.369", "Ti -4.127 -4.504 42.767", "Si -9.357 -3.813 43.352", "Ti -1.945 -0.217 36.853", "Si -7.708 -2.027 36.468", "Ti -7.048 -4.778 44.050", "Ti -3.245 -3.266 45.381", "Ti -7.099 -6.269 46.092", "Ti -10.037 -6.040 44.738", "Ti -5.265 -7.104 43.707", "Ti -7.967 -1.995 44.687", "Ti -5.052 -0.915 45.738", "Si -8.615 -4.232 46.104", "Si -7.943 -7.121 43.739", "Si -4.775 -5.297 45.359", "Si -2.352 -0.915 45.738", "Si -5.540 -2.733 44.109", "Ti -6.177 -3.502 46.712", "Ti -3.204 -0.066 48.112", "Ti -3.201 -4.760 47.406", "Ti -3.249 -6.252 49.436", "Ti -3.257 -1.567 50.138", "Ti -6.177 -1.327 48.790", "Ti -1.412 -2.411 47.751", "Ti -6.168 -6.483 50.765", "Ti -7.968 -5.000 48.722", "Ti -5.061 -3.911 49.795", "Ti -4.130 -7.517 46.783", "Si -8.611 -7.218 50.159", "Si -4.097 -2.416 47.760", "Si -0.926 -0.597 49.405", "Si -9.385 -6.795 47.373", "Si -2.343 -3.908 49.772", "Si -5.530 -5.725 48.144", "Ti -3.197 -3.067 52.125", "Ti -7.042 -0.075 51.419", "Ti -7.083 -1.555 53.446", "Ti -3.233 -4.564 54.147", "Ti -6.163 -4.317 52.818", "Ti -9.083 -5.424 51.832", "Ti -4.117 -0.304 52.753", "Ti -5.032 -6.909 53.796", "Ti -7.941 -2.830 50.830", "Si -4.757 -2.530 54.186", "Si -4.082 -5.433 51.849", "Si -8.607 -3.589 53.407", "Si -5.518 -2.109 51.457", "Si -10.039 -6.909 53.796", "Si -1.673 -1.033 52.164"], "doped": ["Si -7.370 -7.690 7.804", "Si -7.718 -5.765 9.090", "Si -1.939 -1.915 10.450", "Si -5.753 -7.690 11.810", "Si -7.678 -3.840 13.171", "Si -7.681 -1.915 14.533", "Si -5.756 -5.764 15.895", "Si -5.757 -3.839 17.256", "Si -11.220 -7.690 7.804", "Si -3.869 -5.765 9.090", "Si -5.789 -1.915 10.450", "Si -9.603 -7.690 11.810", "Si -3.828 -3.840 13.171", "Si -3.832 -1.915 14.533", "Si -9.606 -5.764 15.895", "Si -9.607 -3.839 17.256", "Si -3.521 -3.840 7.805", "Si -3.868 -1.915 9.090", "Si -9.639 -5.765 10.450", "Si -9.603 -3.840 11.810", "Si -7.678 -7.689 13.171", "Si -7.681 -5.765 14.533", "Si -1.907 -1.914 15.895", "Si -5.757 -7.689 17.256", "Si -7.371 -3.841 7.804", "Si -7.718 -1.916 9.090", "Si -5.789 -5.765 10.450", "Si -5.753 -3.840 11.810", "Si -11.528 -7.689 13.171", "Si -3.832 -5.765 14.533", "Si -5.756 -1.914 15.894", "Si -9.607 -7.689 17.256", "H -5.897 -7.689 7.601", "H -7.937 -7.690 6.432", "H -9.746 -7.690 7.602", "H -4.087 -7.690 6.431", "H -4.086 -3.840 6.431", "H -2.047 -3.840 7.604", "H -7.940 -3.840 6.432", "H -5.898 -3.841 7.598", "Si -11.532 -7.688 18.618", "Si -3.834 -5.763 19.980", "Si -5.758 -1.913 21.342", "Si -9.610 -7.687 22.702", "Si -3.836 -3.838 24.068", "Si -3.839 -1.912 25.427", "Si -9.608 -5.760 26.790", "Si -9.613 -3.834 28.150", "Si -3.835 0.005 29.524", "Si -7.682 -7.688 18.618", "Si -7.684 -5.763 19.979", "Si -1.909 -1.913 21.342", "Si -5.760 -7.687 22.703", "Si -7.684 -3.836 24.065", "Si -7.686 -1.910 25.425", "Si -5.764 -5.764 26.790", "Si -5.768 -3.836 28.145", "Si -11.538 -7.679 29.510", "Si -7.682 -3.838 18.618", "Si -7.683 -1.914 19.980", "Si -5.759 -5.762 21.341", "Si -5.759 -3.838 22.703", "Si -11.534 -7.685 24.064", "Si -3.836 -5.763 25.430", "Si -5.764 -1.907 26.791", "Si -9.608 -7.681 28.156", "Si -3.844 -3.832 29.503", "Si -3.832 -3.838 18.618", "Si -3.833 -1.914 19.980", "Si -9.608 -5.762 21.342", "Si -9.610 -3.838 22.705", "Si -7.686 -7.687 24.065", "Si -7.686 -5.762 25.426", "Si -1.912 -1.912 26.786", "Si -5.765 -7.691 28.152", "Si -7.689 -3.834 29.513", "Si -7.671 -5.762 30.875", "Si -1.901 -1.910 32.243", "Al -5.794 -7.682 33.744", "Si -7.723 -3.926 35.005", "Si -5.715 -5.142 37.225", "Si -3.870 -5.750 30.867", "Si -5.771 -1.943 32.238", "Si -9.625 -7.683 33.519", "Si -3.772 -3.796 34.861", "Si -3.863 -1.918 36.304", "Si -3.828 -1.926 30.887", "Si -9.627 -5.753 32.189", "Si -9.565 -3.840 33.532", "Si -7.910 -7.579 35.122", "Si -8.022 -5.678 36.655", "Si -1.576 -2.739 38.143", "Si -7.694 -1.902 30.868", "Si -5.767 -5.738 32.270", "Si -5.780 -3.842 33.634", "Si -11.382 -7.670 35.091", "Si -3.526 -5.623 36.344", "Si -5.694 -2.768 37.593", "Ti -5.827 -0.011 37.252", "Ti -9.822 -5.202 38.653", "Si -4.247 -6.650 38.490", "Ti -6.932 -1.709 39.657", "Ti -6.960 -6.446 39.060", "Ti -3.206 -0.224 41.400", "Ti -7.044 -3.213 42.009", "Ti -2.240 -3.084 40.791", "Ti -5.081 -4.247 39.650", "Ti -6.096 -0.526 42.634", "Ti -3.966 -6.651 40.970", "Ti -8.818 -5.618 41.675", "Ti -3.856 -1.612 38.867", "Si -0.859 -1.223 42.046", "Si -7.731 -4.134 39.739", "Si -4.716 -2.305 41.259", "Si -1.590 -0.756 39.558", "Si -6.192 -5.557 41.599", "Si -9.246 -7.434 39.977", "Ti -3.179 -1.789 43.364", "Ti -4.108 -4.513 42.763", "Si -9.339 -3.821 43.349", "Ti -1.924 -0.239 36.833", "Si -7.658 -2.036 36.455", "Ti -7.031 -4.788 44.048", "Ti -3.229 -3.273 45.379", "Ti -7.085 -6.276 46.091", "Ti -10.020 -6.047 44.737", "Ti -5.247 -7.111 43.703", "Ti -7.950 -2.002 44.687", "Ti -5.038 -0.922 45.736", "Si -8.600 -4.239 46.103", "Si -7.926 -7.132 43.739", "Si -4.760 -5.303 45.354", "Si -2.339 -0.921 45.735", "Si -5.523 -2.743 44.109", "Ti -6.162 -3.511 46.710", "Ti -3.195 -0.071 48.111", "Ti -3.190 -4.766 47.405", "Ti -3.240 -6.256 49.435", "Ti -3.251 -1.571 50.136", "Ti -6.170 -1.332 48.788", "Ti -1.400 -2.417 47.750", "Ti -6.162 -6.486 50.765", "Ti -7.958 -5.004 48.724", "Ti -5.056 -3.913 49.793", "Ti -4.120 -7.521 46.783", "Si -8.605 -7.223 50.159", "Si -4.087 -2.422 47.758", "Si -0.919 -0.600 49.402", "Si -9.374 -6.800 47.371", "Si -2.337 -3.911 49.772", "Si -5.520 -5.731 48.146", "Ti -3.197 -3.067 52.125", "Ti -7.039 -0.077 51.418", "Ti -7.083 -1.555 53.446", "Ti -3.233 -4.564 54.147", "Ti -6.163 -4.317 52.818", "Ti -9.079 -5.426 51.831", "Ti -4.117 -0.304 52.753", "Ti -5.032 -6.909 53.796", "Ti -7.938 -2.830 50.830", "Si -4.757 -2.530 54.186", "Si -4.079 -5.434 51.849", "Si -8.607 -3.589 53.407", "Si -5.515 -2.110 51.455", "Si -10.039 -6.909 53.796", "Si -1.673 -1.033 52.164"]}, "notes_on_the_results": {"warnings": ["In r²SCAN a site in the second atomic layer of Si is only 0.09 eV over the interface's lowest and gives a shift of +0.18 eV, so the shift hangs on which is taken.", "In r²SCAN the fit leaves Ti₅Si₃ under a mean pressure of 4.1 GPa, which can move a misfitting dopant's energy there by tenths of an eV from a relaxed film's.", "In r²SCAN a site about halfway to the interior of Si differs from the like site there by −0.19 eV, so that reference depends on its depth or its neighbours.", "Inside Ti₅Si₃, r²SCAN puts Al 1.62 eV lower in place of Ti, so the main value from there isn't counted from its lowest site."]}, "run_times": ["r²SCAN relaxation in our DFT code, 34 runs (166 to 167 atoms): 256 to 507 s each on 16 vCPUs (AMD EPYC).", "search of the dopant's sites with the learned potential PET-MAD (166 atoms): 502 s on 16 vCPUs (Intel Xeon).", "r²SCAN single point in our DFT code, 26 runs (2 to 166 atoms): 3 to 1,194 s each on 16 vCPUs (AMD EPYC, Intel Xeon).", "HSE06 single point in our DFT code, 5 runs (166 atoms): 437 to 813 s each on 60 vCPUs (AMD EPYC, Intel Xeon).", "HSE06 single point in our DFT code, 5 runs (166 atoms): 439 to 824 s each on 32 vCPUs (AMD EPYC).", "r²SCAN relaxation in our DFT code, 3 runs (498 atoms): 756 to 1,049 s each on 32 vCPUs (AMD EPYC).", "run in our DFT code that needed a larger machine (498 atoms): 2,276 s on 32 vCPUs (AMD EPYC).", "r²SCAN relaxation in our DFT code (498 atoms): 1,389 s on 60 vCPUs (Intel Xeon).", "r²SCAN single point in our DFT code, 4 runs (498 atoms): 583 to 1,543 s each on 60 vCPUs (AMD EPYC, Intel Xeon).", "r²SCAN band edges of a bulk crystal in our DFT code, 2 runs (2 atoms): 5 s each on 16 vCPUs (AMD EPYC).", "HSE06 band edges of a bulk crystal in our DFT code (2 atoms): 7 s on 16 vCPUs (AMD EPYC)."]}